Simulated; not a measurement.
{"step": "Pt(cod)* + O* → Pt* + cyclo[CH(O)CH2CH2CHCHCH2CH2CH]*", "abbreviations": {"cod": "1,5-cyclooctadiene, C8H12"}, "face": "Pt(111)", "about": "Part of a network of reactions for the thermal atomic layer deposition of Pt on itself. The slab was cut from the crystal at rev-vdW-DF2's lattice (a = 3.954 Å), and is 6.8 Å thick, with its lowest 50% of atoms held. In rev-vdW-DF2's tests of this slab with Cl, CO and an adatom, a finer k-mesh than the energies' moved an energy of adsorption by up to 0.02 eV (1.5%), a wider cell (where the site was the same) by 0.03 eV (1.7%), and more held layers by 0.04 eV (2.7%), where the percentages are of those energies' mean size.", "method": "Plane-wave PAW DFT in our DFT code. rev-vdW-DF2 made the structures and vibrations, from starts that learned potentials proposed, and r²SCAN+rVV10, optB88-vdW and RPBE are single points on those structures. optB88-vdW is close kin to rev-vdW-DF2, so their agreement shows little, and RPBE has no dispersion, so it binds large fragments too weakly. A star marks what is adsorbed. Each fragment is alone in its cell on a clean face, where a film that grows is crowded and rough. Energies are electronic, with no zero-point energy unless they say so. The slab is Pt100, with its lowest 50 atoms held, in a cell of 1.69 nm² by 25 Å, with a dipole correction. Its k-mesh is 2×2 shifted for structures and 2×2 shifted for energies, which are extrapolated from a Gaussian smearing of 0.2 eV. Each energy had a search for lower electronic states. rev-vdW-DF2's also tested for a magnet, and the other methods have spin only where it found one. Wavenumbers are with the slab held still, so by the reduced mass the stretch of a bond to one of its atoms is too low, by up to about half where that atom is much the lighter. Reactants and products are each at their lowest found, and apart, from runs that aren't among those timed here. Atoms count as bonded within 1.22 times the sum of their covalent radii plus 0.1 Å, and hollows of different stacking aren't told apart.", "search": "The learned potential PET-MAD began 64 scans, and refined the lowest. Another learned potential climbed from 32 copies of the lowest tops. DFT tried 1 of the lowest paths, and a lower one may exist. Moves between sites and conformers are taken to be faster than the step. One calculator jumped between all these structures, which is the likely cause of any warning on its trajectory's energy.", "known_errors": ["Against 15 barriers of small molecules on Ru, Rh, Ir and NiAl, derived from measurements (three are those of functionals that match molecular beams, one of them RPBE), the mean absolute error was 0.41 eV (46% of the mean size) in rev-vdW-DF2, 0.50 (55%) in r²SCAN+rVV10, 0.35 (39%) in optB88-vdW and 0.16 (18%) in RPBE. On average rev-vdW-DF2 put the 7 from the gas 0.56 eV (77%) too low, the 5 splittings on the surface 0.29 eV (31%) too low and the 3 recombinations 0.28 eV (22%) too high. In rev-vdW-DF2, 29 differences between them of over 0.2 eV (0.87 on average) were 58% off, and 86% had the right sign. So rev-vdW-DF2 missed our pass mark (0.2 eV and 25%, with differences under 50% off and 85% right in sign). RPBE met it. Trends between faces are barely tested. No measured case had a halogen, a precursor or a large ligand, or was on Mo or a silicide.", "In all 26 whole reactions that were checked against tabulated enthalpies (of metal halides, carbonyls and RuO₄), all four methods put the way from the gaseous precursor to the film too far uphill, by a mean 1.6 to 1.9 eV a molecule (47% to 57% of the mean size). Their spread doesn't show this error, and how it's shared among the steps is unknown.", "A random 162 steps were searched again on PET-MAD alone, about three times as hard and from another seed. In rev-vdW-DF2 its top was over 0.1 eV lower (about 14% of a typical barrier) in 24, and that much higher in 11. Only 10 of the lower ones were converged saddles that lead to the products, and those were at most 0.5 eV lower.", "As a test of the program alone, VASP made r²SCAN+rVV10 single points on the same structures for 1099 steps of smaller fragments without spin. Its barriers differed from our DFT code's by a mean 0.004 eV (0.6% of their mean size), and by at most 0.03."], "outcome": "The top is a saddle that was converged on DFT's forces, with a negative curvature along its mode. DFT relaxations from its two sides gave the structures before and after it. Those could stop at 0.05 eV/Å, so either may be a shelf and no true minimum. It's the highest point of a path of several stages, not all of which DFT followed.", "top_above_the_reactants_eV": {"rev-vdW-DF2": 2.56, "r²SCAN+rVV10": 2.56, "optB88-vdW": 2.54, "RPBE": 3.33, "range": "0.79 eV, 29% of their mean size (0.02 eV without RPBE)"}, "reaction_energy_eV": {"rev-vdW-DF2": 1.38, "r²SCAN+rVV10": 1.3, "optB88-vdW": 1.41, "RPBE": 2.12, "range": "0.82 eV, 53% of their mean size (0.11 eV without RPBE)", "signs": "agree"}, "rates": {"about": "By transition-state theory, at kT/h over the highest in free energy of the top and the two sides, with no tunnelling, diffusion or count of equivalent paths. Where two fragments meet, a constant is per site, and is to be multiplied by both coverages. The adsorbate's atoms vibrate harmonically on a rigid slab, with imaginary modes and those under 50 cm⁻¹ raised to that, which understates the entropy of what is loosely bound.", "°C": [200, 300, 400], "forward": {"rev-vdW-DF2_zero_point_change_to_the_top_eV": -0.06, "rev-vdW-DF2_prefactor_over_the_top_at_300_°C_per_s": "4.7e+11", "log10_rate_constant_per_s": {"rev-vdW-DF2": [-15.0, -10.3, -7.1], "r²SCAN+rVV10": [-15.0, -10.3, -7.1], "optB88-vdW": [-14.8, -10.2, -6.9], "RPBE": [-23.2, -17.1, -12.9], "range": [8.4, 6.9, 6.0], "range_without_RPBE": [0.2, 0.1, 0.2]}}, "backward": {"rev-vdW-DF2_zero_point_change_to_the_top_eV": 0.01, "rev-vdW-DF2_prefactor_over_the_top_at_300_°C_per_s": "1.2e+13", "log10_rate_constant_per_s": {"rev-vdW-DF2": [0.3, 2.6, 4.2], "r²SCAN+rVV10": [-0.5, 1.9, 3.6], "optB88-vdW": [0.9, 3.0, 4.6], "RPBE": [0.1, 2.4, 4.0], "range": [1.4, 1.1, 1.0], "range_without_RPBE": [1.4, 1.1, 1.0]}}}, "in_rev-vdW-DF2": {"apart": {"Pt(cod)*": "Pt to 3 Pt", "O*": "O to 3 Pt", "Pt*": "Pt to 3 Pt", "cyclo[CH(O)CH2CH2CHCHCH2CH2CH]*": "O to 1 Pt; C to 1 Pt (×3)"}, "along_the_path": {"before": {"eV_against_the_top_on_the_structures_mesh": -0.29, "parting_Pt1–C14_Å": 2.08, "forming_C4–O22_Å": 1.43, "bonded": "Pt to 3 Pt; C to 1 Pt (×2); O to 2 Pt"}, "top": {"eV_against_the_top_on_the_structures_mesh": 0.0, "parting_Pt1–C14_Å": 2.62, "forming_C4–O22_Å": 1.43, "bonded": "Pt to 3 Pt; C to 1 Pt (×2); O to 2 Pt"}, "after": {"eV_against_the_top_on_the_structures_mesh": -0.84, "parting_Pt1–C14_Å": 4.19, "forming_C4–O22_Å": 1.43, "bonded": "Pt to 3 Pt; C to 1 Pt (×3); O to 2 Pt"}}, "at_the_top": {"bonds_to_the_slab_Å": {"Pt1–Pt(s)": [2.55, 2.58, 2.6], "C2–Pt(s)": [2.12], "C12–Pt(s)": [2.18], "O22–Pt(s)": [2.12, 2.18]}, "own_bonds_Å": {"C2–C4": 1.52, "C4–C6": 1.53, "C6–C9": 1.54, "C9–C12": 1.53, "C12–C14": 1.45, "C14–C16": 1.5, "C2–C19": 1.52, "C16–C19": 1.55, "C4–O22": 1.43}, "bader_charge_e": -0.27, "bader_charges_e": {"Pt1": -0.03, "C2": -0.07, "C4": 0.48, "C6": 0.04, "C9": 0.03, "C12": -0.07, "C14": -0.06, "C16": 0.03, "C19": 0.02, "O22": -0.9}, "work_function_eV": {"clean": 5.94, "with_it": 4.75}, "d_band_centre_of_the_bonded_atoms_when_clean_eV": -2.17, "largest_move_of_a_slab_atom_Å": 0.25, "wavenumbers_cm-1": "142i 68 73 84 119 136 162 179 207 228 282 286 311 326 409 440 469 491 574 611 637 702 721 785 804 813 847 902 935 949 955 1013 1019 1080 1089 1120 1155 1164 1188 1205 1228 1246 1260 1280 1295 1302 1320 1331 1346 1360 1388 1408 1416 1445 2782 2813 2818 2856 2871 2877 2894 2916 2931 2944 2972 3013", "structure_Å": "Pt1 0.00 0.00 1.89; C2 3.42 -1.16 2.25; H3 4.12 -0.31 2.08; C4 4.30 -2.31 2.70; H5 5.06 -1.86 3.38; C6 3.67 -3.44 3.52; H7 4.47 -4.18 3.69; H8 3.48 -3.00 4.51; C9 2.43 -4.23 3.06; H10 2.75 -5.07 2.43; H11 2.02 -4.70 3.97; C12 1.21 -3.60 2.36; H13 0.41 -4.36 2.29; C14 0.61 -2.37 2.83; H15 -0.48 -2.38 2.84; C16 1.32 -1.53 3.86; H17 0.59 -0.87 4.37; H18 1.69 -2.20 4.65; C19 2.48 -0.64 3.33; H20 2.05 0.32 2.96; H21 3.10 -0.35 4.20; O22 5.10 -2.84 1.64; Pt(s) -0.01 -1.61 -0.09; Pt(s) -1.47 0.97 0.01; Pt(s) 1.49 1.02 0.03; Pt(s) 2.80 -1.40 0.23; Pt(s) 1.46 -3.87 0.20; Pt(s) 4.29 -3.98 0.04; Pt(s) 5.74 -1.52 0.03"}}, "notes": ["Whatever has over nine atoms other than H is in a wider cell than the rest. Each energy is taken against its own cell's clean slab."], "run_times": ["a search for a fragment's poses with the learned potential PET-MAD (121 atoms): 865 s on 16 vCPUs (AMD EPYC).", "a search for a step's saddles with the learned potential PET-MAD (122 atoms): 6,558 s on 16 vCPUs (AMD EPYC).", "rev-vdW-DF2 search for a saddle and its ends in our DFT code, with the learned potential PET-MAD choosing the steps (122 atoms): 3,872 s on 16 vCPUs (Intel Xeon).", "rev-vdW-DF2 relaxation of a slab in our DFT code (100 atoms): 124 s on 16 vCPUs (Intel Xeon).", "rev-vdW-DF2 single point on a slab in our DFT code, with a search for lower electronic states, 3 runs (100 to 122 atoms): 39 to 1,638 s each on 16 vCPUs (AMD EPYC, Intel Xeon).", "r²SCAN+rVV10 single point on a slab in our DFT code, with a search for lower electronic states, 2 runs (100 to 122 atoms): 258 to 977 s each on 16 vCPUs (AMD EPYC, Intel Xeon).", "optB88-vdW single point on a slab in our DFT code, with a search for lower electronic states, 2 runs (100 to 122 atoms): 83 to 91 s each on 16 vCPUs (AMD EPYC).", "RPBE single point on a slab in our DFT code, with a search for lower electronic states, 2 runs (100 to 122 atoms): 95 to 174 s each on 16 vCPUs (AMD EPYC, Intel Xeon).", "searches for saddles and their ends with a learned potential, and not DFT (122 atoms): 26 s on one shared H100.", "rev-vdW-DF2 force constants of an adsorbate by finite differences in our DFT code, 4 runs (122 atoms): 1,533 to 2,226 s each on 16 vCPUs (AMD EPYC, Intel Xeon)."]}